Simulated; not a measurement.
{"formula": "NbPtAl", "space_group": "P6_3/mmc", "property": "plasma frequency and Fermi velocity", "method": {"name": "r²SCAN", "program": "The DFT code and BoltzTraP2 26.3.1", "known_error": "In our tests on 28 metals, its plasma frequencies missed the measured ones by 13% in the median and were mostly too high, most of all in the magnets Fe and FeSn, at 1.7 and 2.6 times the measured."}, "notes": ["BoltzTraP2 interpolated the bands from 15314 irreducible k-points. The sums over the Fermi surface are at 300 K, without spin–orbit coupling. The plasma frequency is Drude's, unscreened. All electrons are taken to have one mean free path λ, which isn't calculated. Correlations that make electrons heavier are left out."], "caution": "Some of these results are doubtful; see the notes after them.", "structure": {"cell": {"a": 4.478, "c": 5.457}, "sites": [["Nb", "2a", 0, 0, 0], ["Pt", "2c", "1/3", "2/3", 0.25], ["Al", "2d", "1/3", "2/3", 0.75]], "relaxed_in": "r²SCAN", "starting_structure": "a calculated one from the Alexandria database"}, "values": {"plasma_frequency_eV": 5.4, "rms_fermi_velocity_1e5_m_per_s": 5.37, "resistivity_times_mean_free_path_1e-16_ohm_m2": 9.51, "lowest_plasma_frequency_eV": 4.03, "highest_plasma_frequency_eV": 7.41, "resistivity_times_mean_free_path_along_best_axis_1e-16_ohm_m2": 5.52, "resistivity_times_mean_free_path_along_worst_axis_1e-16_ohm_m2": 14.9}, "ground_state": {"method": "r²SCAN", "program": "dft", "energy_above_hull_meV_per_atom": 58, "magnetic_order": "none"}, "notes_on_the_results": {"notes": ["The plasma frequency is 4.03 eV in the ab plane and 7.41 along c, with a root mean square of 5.40. On their own k-mesh, these sums have 0.61 states per eV and atom at the Fermi level.", "The resistivity times λ is 14.9 × 10⁻¹⁶ Ω m² in the ab plane and 5.52 along c, with a harmonic mean of 9.51.", "These figures aren't quite converged: between the two densest k-meshes that were used, the lowest, the middle and the highest plasma frequency differ by 0.00, 0.00 and 0.50 eV, and their root mean square by 4%."]}, "run_times": {"this_property": ["r²SCAN single point with band energies, 8 runs (6 atoms, 567 k-points): from 10 s (bands at 80 k-points) to 15 s (bands at 320 k-points) on 4 vCPUs (AMD EPYC), summing to 1.7 min.", "r²SCAN single point with band energies, 17 runs (6 atoms, 567 k-points): from 7 s (bands at 432 k-points) to 17 s (bands at 1,800 k-points) on 16 vCPUs (AMD EPYC), summing to 3.4 min.", "BoltzTraP2, band interpolation and Boltzmann transport, 5 runs (6 atoms): from 7 s (7 bands, 80 irreducible k-points) to 91 s (7 bands, 2,737 irreducible k-points) on 4 vCPUs (AMD EPYC), summing to 2.3 min.", "BoltzTraP2, band interpolation and Boltzmann transport, 2 runs (6 atoms, 9 bands): 5.3 min (7,200 irreducible k-points) and 42 min (15,314 irreducible k-points) on 32 vCPUs (AMD EPYC).", "Together these used 27 vCPU-hours."]}}